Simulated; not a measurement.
{"formula": "MgSb2O6", "space_group": "P4_2/mnm", "property": "electronic permittivity and Born charges", "method": {"name": "HSE06 perturbation theory, with the ions held, on the structure from r²SCAN", "program": "dft", "known_error": "In our tests of HSE06 on 19 crystals without moments, the electronic permittivity was typically 2% from the measured one, and at worst 35% too low."}, "notes": ["Those differ slightly, which adds to the error of any difference between the runs, and can by itself fail a check.", "The indices and the reflectance, at normal incidence, hold well below the gap and above the vibrations, and the polarisability is by Clausius and Mossotti's relation. A single permittivity is a mean over directions, and the single index and the reflectance follow from the mean electronic permittivity. The principal indices are listed lowest first, and the birefringence is their spread.", "Tensors have x along a and y in the plane of a and b, and a Born tensor is that of the atom at its site's listed position, with a row for each direction of the field. An element's sites are numbered in the structure's order.", "The structure's stability wasn't tested in HSE06.", "The values leave out spin–orbit coupling.", "The remaining notes are on the crystal's structure and ground state.", "The gap in r²SCAN is typically 20 to 30% too narrow, by our tests."], "caution": "Some of these results are doubtful; see the notes after them.", "structure": {"cell": {"a": 4.668, "c": 9.264}, "sites": [["Mg", "2a", 0, 0, 0], ["Sb", "4e", 0, 0, 0.3323], ["O", "4f", 0.3101, 0.3101, 0], ["O", "8j", 0.3016, 0.3016, 0.328]], "relaxed_in": "r²SCAN", "starting_structure": "a measured one from the Crystallography Open Database"}, "values": {"electronic_permittivity": 3.68, "refractive_index": 1.92, "principal_refractive_indices": [1.891, 1.891, 1.974], "birefringence": 0.083, "reflectance_below_the_gap": 0.099, "electronic_polarisability_Å3_per_formula_unit": 11.4, "electronic_permittivity_tensor": [[3.58, 0, 0], [0, 3.58, 0], [0, 0, 3.9]], "born_charges_e": [{"site": "Mg", "mean": 2.21, "tensor": [[2.15, 0.19, 0], [0.19, 2.15, 0], [0, 0, 2.33]]}, {"site": "Sb", "mean": 4.96, "tensor": [[4.86, 0.46, 0], [0.46, 4.86, 0], [0, 0, 5.17]]}, {"site": "O1", "mean": -1.92, "tensor": [[-1.61, -0.29, 0], [-0.29, -1.61, 0], [0, 0, -2.55]]}, {"site": "O2", "mean": -2.07, "tensor": [[-2.17, -0.8, 0.35], [-0.8, -2.17, 0.35], [0.27, 0.27, -1.89]]}]}, "measured": ["Measured: refractive index 1.885 (bystromite, at 589 nm)."], "ground_state": {"method": "r²SCAN", "program": "dft", "energy_above_hull_meV_per_atom": 0, "magnetic_order": "none"}, "notes_on_the_results": {"notes": ["The field's k-mesh was a little too coarse. So HSE06's response is corrected by two thirds of the change that r²SCAN shows from that mesh to a converged one, since HSE06's electronic permittivity changed by about that share in our tests. Uncorrected, the mean electronic permittivity is 3.67."]}, "run_times": {"this_property": ["HSE06 single point (18 atoms, 32 k-points): 14 s on 16 vCPUs (AMD EPYC).", "HSE06 DFPT permittivity and Born charges with their ground state (18 atoms, 32 k-points): 5.5 min on 16 vCPUs (AMD EPYC).", "r²SCAN DFPT permittivity and Born charges with their ground state (18 atoms, 32 k-points): 25 s on 16 vCPUs (AMD EPYC).", "r²SCAN DFPT permittivity and Born charges with their ground state (18 atoms, 64 k-points, 64-point k-mesh for the density and further k-points of its own for the field's response): 65 s on 4 vCPUs (Intel Xeon 6975P-C).", "Together these used 1.7 vCPU-hours."]}}